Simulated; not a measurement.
{"formula": "CaBi2O6", "space_group": "P4_2/mnm", "property": "electric field gradients and quadrupole couplings", "method": {"name": "r²SCAN", "program": "dft", "known_error": "In our tests on 74 crystals, 83 quadrupole couplings of various elements lay typically 10% from the measured ones, and within 25% four times in five, though small ones can be far off."}, "notes": ["The gradients are for atoms at rest. Vzz is the tensor's principal value of largest size. A coupling is the size of eQVzz/h, for the isotope's tabulated quadrupole moment Q (Stone, IAEA, INDC(NDS)-0833, 2021, and for Bi arXiv:2503.19488). A site's number counts its element's sites in the structure's order. The gradients are calculated with harder PAW data than usual, which can change the gradients at elements other than Bi by about a tenth.", "Spin–orbit coupling is left out, which can move the gradients at and beside Bi. In our tests it moved some heavy elements' by next to nothing, and Bi's in Bi₂Se₃ by over half.", "The remaining notes are on the crystal's structure and ground state.", "The ground state's two gaps alone don't show whether spin–orbit coupling has inverted the bands."], "caution": "The crystal's structure or ground state is in some doubt; see the notes after the results.", "structure": {"cell": {"a": 5.013, "c": 10.111}, "sites": [["Ca", "2a", 0, 0, 0], ["Bi", "4e", 0, 0, 0.3328], ["O", "4f", 0.3178, 0.3178, 0], ["O", "8j", 0.2979, 0.2979, 0.3214]], "relaxed_in": "r²SCAN", "starting_structure": "a guess, made by putting other elements into another crystal's structure, and relaxing or resizing it with learned potentials"}, "values": {"sites": {"Ca": {"Vzz_1e21_V_per_m2": 2.37, "asymmetry": 0.32, "isotope": "43Ca", "quadrupole_coupling_size_MHz": 2.34, "highest_NQR_line_MHz": 0.496}, "Bi": {"Vzz_1e21_V_per_m2": -10.2, "asymmetry": 0.7, "Vzz_axis": "along c", "isotope": "209Bi", "quadrupole_coupling_size_MHz": 104, "highest_NQR_line_MHz": 16.6}, "O1": {"Vzz_1e21_V_per_m2": 11.8, "asymmetry": 0.75, "isotope": "17O", "quadrupole_coupling_size_MHz": 7.3, "highest_NQR_line_MHz": 2.01}, "O2": {"Vzz_1e21_V_per_m2": 14.4, "asymmetry": 0.63, "isotope": "17O", "quadrupole_coupling_size_MHz": 8.89, "highest_NQR_line_MHz": 2.5}}}, "ground_state": {"method": "r²SCAN", "program": "dft", "energy_above_hull_meV_per_atom": 55, "magnetic_order": "none"}, "notes_on_the_results": {"notes": ["By Löwdin's projections, Bi's p orbital along the axis of Vzz holds 0.55 electrons, and the two across it 0.55 each on average. These counts move charge from anions to cations, so they compare only between sites with like neighbours, and to about 0.03 electron. In our tests an imbalance of under 0.2 electron followed the gradient poorly.", "The remaining notes are on the crystal's structure and ground state.", "Another structure of this formula, one built by analogy with a form of SrBi₂O₆, in space group P-31m, lies 27 meV per atom below the crystal.", "In r²SCAN, a gap as narrow as this crystal's is often half the real one, or less."]}, "run_times": {"this_property": ["r²SCAN single point with electric field gradients, 2 runs (18 atoms, 800 eV cutoff): 14 s (384 k-points) and 18 s (810 k-points) on 16 vCPUs (AMD EPYC).", "r²SCAN single point (18 atoms, 384 k-points): 13 s on 16 vCPUs (AMD EPYC).", "Together these used 12 vCPU-minutes."]}}